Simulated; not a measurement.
{"series": "A free film of a compound in the phase monoclinic (P2₁/c) with (100) faces, 6 layers of cations thick, at +1.5% biaxial strain, bare", "what_changes": "the compound", "about": "These values are gathered from the members' own records, and the series may have further members that aren't given here. A pair of members is compared in the methods that have both. The methods disagree on it if two put it in opposite orders, each by more than any stated margin, and it's otherwise too close to tell if one is within that margin. Signs are counted likewise. A percentage is null where the mean size is within the margin. Agreement between methods doesn't show that they're right.", "quantities": [{"quantity": "the mean surface energy of its two faces, in J/m²", "methods_and_checks": ["Single points, in VASP unless another code is named, on r²SCAN+rVV10 structures that the learned potential PET-MAD searched, at 0 K with static nuclei. One-shot HSE06 is HSE06's energy and levels on r²SCAN+rVV10's orbitals, without self-consistency. r²SCAN+rVV10's bare surface energies, as means over Wulff shapes, against 17 measured on oxides, nearly all by calorimetry on powders: 28% off on average (our mark is 25%), and 7 are too large in size; the changes between them are 79% off (mark 50%), and 37 of 49 go the right way. This missed our marks. The measurements disagree too: monoclinic ZrO2 has 3.45 J/m² by its heat of solution (Radha et al., 2009), and 1.93 by that of adsorbing water (Drazin and Castro, 2015). r²SCAN+rVV10's shifts of the outer atoms, against 18 from diffraction on TiO2, Al2O3, MgO and ZnO: 64% off on average (our mark is 40%), and 12 are too large in size; 16 of 18 have the right sign. This missed our marks. A search with twice the effort, from another seed, found a lower form, by over 0.02 J/m², in 0 of 40 bare films that keep their phase. The largest gain was 0.00 J/m², or 0% of their mean surface energy. The records give the forms so found, but a film with no such start may have missed as much."], "members": [{"member": "HfO2", "r²SCAN+rVV10": 2.138, "r²SCAN": 1.907, "PBEsol": 1.759, "LDA": 1.97, "one-shot HSE06": 1.771, "HSE06": 1.767}, {"member": "ZrO2", "r²SCAN+rVV10": 1.892, "r²SCAN": 1.678, "PBEsol": 1.546, "LDA": 1.76, "one-shot HSE06": 1.574, "HSE06": 1.572}, {"member": "Hf0.5Zr0.5O2", "r²SCAN+rVV10": 2.002, "r²SCAN": 1.78, "PBEsol": 1.642, "LDA": 1.854, "one-shot HSE06": 1.663, "HSE06": 1.66}], "agreement": {"margin": 0.02, "all methods": {"on_each_member's_sign": {"agree": 3, "disagree": 0}, "on_each_pair's_order": {"agree": 3, "disagree": 0}}, "r²SCAN against r²SCAN+rVV10": {"on_each_member's_sign": {"agree": 3, "disagree": 0}, "on_each_pair's_order": {"agree": 3, "disagree": 0}, "mean_difference": -0.222, "mean_absolute_difference_as_percent_of_the_mean_size": 11.1, "mean_absolute_difference_in_changes_between_members_as_percent_of_their_mean_size": 6.9}, "PBEsol against r²SCAN+rVV10": {"on_each_member's_sign": {"agree": 3, "disagree": 0}, "on_each_pair's_order": {"agree": 3, "disagree": 0}, "mean_difference": -0.362, "mean_absolute_difference_as_percent_of_the_mean_size": 18.0, "mean_absolute_difference_in_changes_between_members_as_percent_of_their_mean_size": 13.4}, "LDA against r²SCAN+rVV10": {"on_each_member's_sign": {"agree": 3, "disagree": 0}, "on_each_pair's_order": {"agree": 3, "disagree": 0}, "mean_difference": -0.149, "mean_absolute_difference_as_percent_of_the_mean_size": 7.4, "mean_absolute_difference_in_changes_between_members_as_percent_of_their_mean_size": 14.6}, "one-shot HSE06 against r²SCAN+rVV10": {"on_each_member's_sign": {"agree": 3, "disagree": 0}, "on_each_pair's_order": {"agree": 3, "disagree": 0}, "mean_difference": -0.341, "mean_absolute_difference_as_percent_of_the_mean_size": 17.0, "mean_absolute_difference_in_changes_between_members_as_percent_of_their_mean_size": 19.9}, "HSE06 against r²SCAN+rVV10": {"on_each_member's_sign": {"agree": 3, "disagree": 0}, "on_each_pair's_order": {"agree": 3, "disagree": 0}, "mean_difference": -0.344, "mean_absolute_difference_as_percent_of_the_mean_size": 17.1, "mean_absolute_difference_in_changes_between_members_as_percent_of_their_mean_size": 20.7}}}, {"quantity": "the film's energy over the compound's usual crystal, in meV per cation", "methods_and_checks": ["Single points, in VASP unless another code is named, on r²SCAN+rVV10 structures that the learned potential PET-MAD searched, at 0 K with static nuclei. One-shot HSE06 is HSE06's energy and levels on r²SCAN+rVV10's orbitals, without self-consistency. r²SCAN+rVV10's bare surface energies, as means over Wulff shapes, against 17 measured on oxides, nearly all by calorimetry on powders: 28% off on average (our mark is 25%), and 7 are too large in size; the changes between them are 79% off (mark 50%), and 37 of 49 go the right way. This missed our marks. The measurements disagree too: monoclinic ZrO2 has 3.45 J/m² by its heat of solution (Radha et al., 2009), and 1.93 by that of adsorbing water (Drazin and Castro, 2015). r²SCAN+rVV10's shifts of the outer atoms, against 18 from diffraction on TiO2, Al2O3, MgO and ZnO: 64% off on average (our mark is 40%), and 12 are too large in size; 16 of 18 have the right sign. This missed our marks. A search with twice the effort, from another seed, found a lower form, by over 0.02 J/m², in 0 of 40 bare films that keep their phase. The largest gain was 0.00 J/m², or 0% of their mean surface energy. The records give the forms so found, but a film with no such start may have missed as much."], "members": [{"member": "HfO2", "r²SCAN+rVV10": 643.3, "r²SCAN": 569.7, "PBEsol": 530.2, "LDA": 611.7, "one-shot HSE06": 534.7, "HSE06": 533.5}, {"member": "ZrO2", "r²SCAN+rVV10": 579.5, "r²SCAN": 510.4, "PBEsol": 480.6, "LDA": 562.2, "one-shot HSE06": 489.0, "HSE06": 488.2}, {"member": "Hf0.5Zr0.5O2", "r²SCAN+rVV10": 607.7, "r²SCAN": 536.5, "PBEsol": 502.6, "LDA": 583.9, "one-shot HSE06": 509.1, "HSE06": 508.1}], "agreement": {"margin": 3.0, "all methods": {"on_each_member's_sign": {"agree": 3, "disagree": 0}, "on_each_pair's_order": {"agree": 3, "disagree": 0}}, "r²SCAN against r²SCAN+rVV10": {"on_each_member's_sign": {"agree": 3, "disagree": 0}, "on_each_pair's_order": {"agree": 3, "disagree": 0}, "mean_difference": -71.3, "mean_absolute_difference_as_percent_of_the_mean_size": 11.7, "mean_absolute_difference_in_changes_between_members_as_percent_of_their_mean_size": 7.1}, "PBEsol against r²SCAN+rVV10": {"on_each_member's_sign": {"agree": 3, "disagree": 0}, "on_each_pair's_order": {"agree": 3, "disagree": 0}, "mean_difference": -106.0, "mean_absolute_difference_as_percent_of_the_mean_size": 17.3, "mean_absolute_difference_in_changes_between_members_as_percent_of_their_mean_size": 22.3}, "LDA against r²SCAN+rVV10": {"on_each_member's_sign": {"agree": 3, "disagree": 0}, "on_each_pair's_order": {"agree": 3, "disagree": 0}, "mean_difference": -24.2, "mean_absolute_difference_as_percent_of_the_mean_size": 4.0, "mean_absolute_difference_in_changes_between_members_as_percent_of_their_mean_size": 22.4}, "one-shot HSE06 against r²SCAN+rVV10": {"on_each_member's_sign": {"agree": 3, "disagree": 0}, "on_each_pair's_order": {"agree": 3, "disagree": 0}, "mean_difference": -99.2, "mean_absolute_difference_as_percent_of_the_mean_size": 16.3, "mean_absolute_difference_in_changes_between_members_as_percent_of_their_mean_size": 28.4}, "HSE06 against r²SCAN+rVV10": {"on_each_member's_sign": {"agree": 3, "disagree": 0}, "on_each_pair's_order": {"agree": 3, "disagree": 0}, "mean_difference": -100.0, "mean_absolute_difference_as_percent_of_the_mean_size": 16.4, "mean_absolute_difference_in_changes_between_members_as_percent_of_their_mean_size": 29.0}}}, {"quantity": "the film's gap, in eV", "methods_and_checks": ["Single points, in VASP unless another code is named, on r²SCAN+rVV10 structures that the learned potential PET-MAD searched, at 0 K with static nuclei. One-shot HSE06 is HSE06's energy and levels on r²SCAN+rVV10's orbitals, without self-consistency. The crystals' ionisation energies in HSE06, one-shot or self-consistent, against 9 from photoemission on oxides and GaN: 7% off on average (our mark is 10%), and 3 are too large in size; the changes between them are 71% off (mark 50%), and 24 of 27 go the right way. This missed our marks. A search with twice the effort, from another seed, found a lower form, by over 0.02 J/m², in 0 of 40 bare films that keep their phase. The largest gain was 0.00 J/m², or 0% of their mean surface energy. The records give the forms so found, but a film with no such start may have missed as much. One-shot gaps are wider than self-consistent ones by 10% in TiO2, 32% in CeO2, and within 5% of them in our other compounds that had both."], "members": [{"member": "HfO2", "r²SCAN+rVV10": 4.1, "one-shot HSE06": 5.29, "HSE06": 5.16}, {"member": "ZrO2", "r²SCAN+rVV10": 3.88, "one-shot HSE06": 5.04, "HSE06": 4.92}, {"member": "Hf0.5Zr0.5O2", "r²SCAN+rVV10": 3.91, "one-shot HSE06": 5.08, "HSE06": 4.96}], "agreement": {"margin": 0.05, "all methods": {"on_each_member's_sign": {"agree": 3, "disagree": 0}, "on_each_pair's_order": {"agree": 2, "disagree": 0, "too_close_to_tell": 1}}, "one-shot HSE06 against r²SCAN+rVV10": {"on_each_member's_sign": {"agree": 3, "disagree": 0}, "on_each_pair's_order": {"agree": 2, "disagree": 0, "too_close_to_tell": 1}, "mean_difference": 1.17, "mean_absolute_difference_as_percent_of_the_mean_size": 29.6, "mean_absolute_difference_in_changes_between_members_as_percent_of_their_mean_size": 13.6}, "HSE06 against r²SCAN+rVV10": {"on_each_member's_sign": {"agree": 3, "disagree": 0}, "on_each_pair's_order": {"agree": 2, "disagree": 0, "too_close_to_tell": 1}, "mean_difference": 1.05, "mean_absolute_difference_as_percent_of_the_mean_size": 26.5, "mean_absolute_difference_in_changes_between_members_as_percent_of_their_mean_size": 9.1}}}, {"quantity": "the crystal's ionisation energy through the film's faces, as their mean, in eV", "methods_and_checks": ["Single points, in VASP unless another code is named, on r²SCAN+rVV10 structures that the learned potential PET-MAD searched, at 0 K with static nuclei. One-shot HSE06 is HSE06's energy and levels on r²SCAN+rVV10's orbitals, without self-consistency. The crystals' ionisation energies in HSE06, one-shot or self-consistent, against 9 from photoemission on oxides and GaN: 7% off on average (our mark is 10%), and 3 are too large in size; the changes between them are 71% off (mark 50%), and 24 of 27 go the right way. This missed our marks. A search with twice the effort, from another seed, found a lower form, by over 0.02 J/m², in 0 of 40 bare films that keep their phase. The largest gain was 0.00 J/m², or 0% of their mean surface energy. The records give the forms so found, but a film with no such start may have missed as much. One-shot gaps are wider than self-consistent ones by 10% in TiO2, 32% in CeO2, and within 5% of them in our other compounds that had both."], "members": [{"member": "HfO2", "r²SCAN+rVV10": 8.0, "one-shot HSE06": 8.73, "HSE06": 8.74}, {"member": "ZrO2", "r²SCAN+rVV10": 7.83, "one-shot HSE06": 8.56, "HSE06": 8.58}, {"member": "Hf0.5Zr0.5O2", "r²SCAN+rVV10": 7.89, "one-shot HSE06": 8.62, "HSE06": 8.63}], "agreement": {"margin": 0.05, "all methods": {"on_each_member's_sign": {"agree": 3, "disagree": 0}, "on_each_pair's_order": {"agree": 2, "disagree": 0, "too_close_to_tell": 1}}, "one-shot HSE06 against r²SCAN+rVV10": {"on_each_member's_sign": {"agree": 3, "disagree": 0}, "on_each_pair's_order": {"agree": 3, "disagree": 0}, "mean_difference": 0.73, "mean_absolute_difference_as_percent_of_the_mean_size": 9.2, "mean_absolute_difference_in_changes_between_members_as_percent_of_their_mean_size": 0.0}, "HSE06 against r²SCAN+rVV10": {"on_each_member's_sign": {"agree": 3, "disagree": 0}, "on_each_pair's_order": {"agree": 2, "disagree": 0, "too_close_to_tell": 1}, "mean_difference": 0.743, "mean_absolute_difference_as_percent_of_the_mean_size": 9.4, "mean_absolute_difference_in_changes_between_members_as_percent_of_their_mean_size": 5.9}}}, {"quantity": "the mean surface stress, in N/m", "methods_and_checks": ["Single points, in VASP unless another code is named, on r²SCAN+rVV10 structures that the learned potential PET-MAD searched, at 0 K with static nuclei. One-shot HSE06 is HSE06's energy and levels on r²SCAN+rVV10's orbitals, without self-consistency. It hasn't been checked against measurements. A search with twice the effort, from another seed, found a lower form, by over 0.02 J/m², in 0 of 40 bare films that keep their phase. The largest gain was 0.00 J/m², or 0% of their mean surface energy. The records give the forms so found, but a film with no such start may have missed as much."], "members": [{"member": "HfO2", "r²SCAN+rVV10": -0.12}, {"member": "ZrO2", "r²SCAN+rVV10": -0.19}, {"member": "Hf0.5Zr0.5O2", "r²SCAN+rVV10": -0.2}]}]}